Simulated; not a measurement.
{"formula": "Pb3TiO5", "space_group": "P2_1", "property": "Seebeck coefficient against doping and temperature", "of": {"carriers": "holes"}, "method": {"name": "Boltzmann equation at a constant relaxation time, on HSE06's bands with spin–orbit coupling, as our own script fitted them to its levels and r²SCAN's", "program": "The DFT code and BoltzTraP2 26.3.1", "known_error": "In our only tests with gaps over 1 eV in r²SCAN, on three oxides and TiCoSb, whose gaps reach 2.2 eV, it fell short of all 14 measured coefficients, typically by a third. Our checks add no k-points between the lines that a note describes, so a value can occasionally be off by several times what they show, above all where many bands cross near an edge, as in a supercell."}, "notes": ["Each mass is that of one parabolic band with as many holes and the same conductivity or Seebeck coefficient.", "The values without an axis are for grains of all orientations side by side. In so low a symmetry the axes are the conductivity's principal ones, which are found anew at each doping and temperature.", "While one sign of carrier conducts, the coefficient depends on how the relaxation time changes with energy, and not on its length. The second set of values has scattering in proportion to the density of states, which in doped crystals missed measurements by more, nearly always falling short, and sometimes had the wrong sign.", "The highest power factor is sought among the dopings of 10¹⁷ to 10²¹ per cm³ that give the coefficient the carriers' own sign, and leave the Fermi level within 0.5 eV of the gap.", "Doping only moves the Fermi level in the static crystal's bands, which is crude at 10²¹ per cm³. Phonon drag and polarons are left out, and whether the crystal can be so doped or so heated isn't calculated.", "The remaining notes are on the crystal's structure and ground state.", "In a wide-gap oxide of Ti, V, Nb, Ta, Mo or W, the gap in r²SCAN is typically 0 to 15% below the measured edge of absorption, by our tests.", "With spin–orbit coupling a gap in r²SCAN is usually too narrow, so it needn't be nearer the real one than the gap without."], "structure": {"cell": {"a": 5.459, "b": 10.56, "c": 5.65, "beta": 93.63}, "sites": [["Pb", "2a", 0.0222, 0, 0.0096], ["Pb", "2a", 0.0091, 0.2711, 0.5024], ["Pb", "2a", 0.4727, 0.5167, 0.5488], ["Ti", "2a", 0.4714, 0.2793, 0.0465], ["O", "2a", 0.1436, 0.9558, 0.3947], ["O", "2a", 0.2014, 0.8154, 0.9011], ["O", "2a", 0.3266, 0.3598, 0.7862], ["O", "2a", 0.3191, 0.3471, 0.2959], ["O", "2a", 0.4117, 0.1117, 0.0399]], "relaxed_in": "r²SCAN", "starting_structure": "a calculated one from the Open Quantum Materials Database"}, "values": {"net_doping_per_cm3": [1e+18, 1e+19, 1e+20, 1e+21], "seebeck_coefficient_microvolt_per_K": {"300 K": [529, 332, 151, 45], "600 K": [624, 427, 236, 89], "900 K": [686, 488, 293, 123]}, "seebeck_coefficient_with_scattering_by_density_of_states_microvolt_per_K": {"300 K": [480, 284, 104, -15], "600 K": [562, 364, 172, 8], "900 K": [615, 417, 222, 43]}, "seebeck_coefficient_by_axis_microvolt_per_K": {"best conducting": {"300 K": [528, 332, 151, 51], "600 K": [628, 431, 240, 94], "900 K": [690, 492, 298, 125]}, "second": {"300 K": [530, 333, 150, 28], "600 K": [615, 417, 224, 112], "900 K": [664, 465, 269, 151]}, "third": {"300 K": [530, 333, 152, 55], "600 K": [631, 433, 243, 57], "900 K": [704, 506, 313, 86]}}, "conductivity_over_relaxation_time_1e18_per_ohm_m_s": {"300 K": [0.02, 0.2, 1.9, 12], "600 K": [0.016, 0.16, 1.6, 11], "900 K": [0.012, 0.12, 1.2, 8.6]}, "conductivity_over_relaxation_time_by_axis_1e18_per_ohm_m_s": {"best conducting": {"300 K": [0.023, 0.23, 2.2, 15], "600 K": [0.019, 0.19, 1.8, 13], "900 K": [0.015, 0.15, 1.4, 11]}, "second": {"300 K": [0.02, 0.2, 1.9, 12], "600 K": [0.016, 0.16, 1.6, 9.3], "900 K": [0.011, 0.11, 1.1, 8.2]}, "third": {"300 K": [0.016, 0.16, 1.5, 9.6], "600 K": [0.013, 0.13, 1.3, 9.2], "900 K": [0.011, 0.11, 1.0, 6.9]}}, "fermi_level_below_the_valence_band_top_eV": {"300 K": [-0.1, -0.04, 0.04, 0.21], "600 K": [-0.25, -0.13, 0.0, 0.18], "900 K": [-0.44, -0.26, -0.08, 0.14]}, "conductivity_mass_in_electron_masses": {"300 K": [1.4, 1.4, 1.5, 2.3], "600 K": [1.7, 1.7, 1.8, 2.7], "900 K": [2.3, 2.3, 2.4, 3.3]}, "seebeck_mass_in_electron_masses": {"300 K": [1.3, 1.3, 1.3, 1.5], "600 K": [1.4, 1.4, 1.4, 1.6], "900 K": [1.5, 1.5, 1.5, 1.5]}, "highest_power_factor_over_relaxation_time_1e10_W_per_m_K2_s": {"300 K": 4.3, "600 K": 10, "900 K": 14}, "doping_at_that_power_factor_per_cm3": {"300 K": 1e+20, "600 K": 3e+20, "900 K": 5e+20}, "seebeck_coefficient_at_that_power_factor_microvolt_per_K": {"300 K": 143, "600 K": 154, "900 K": 172}, "gap_of_these_bands_eV": 3.39}, "ground_state": {"method": "r²SCAN", "program": "dft", "energy_above_hull_meV_per_atom": 32, "magnetic_order": "none"}, "notes_on_the_results": {"notes": ["The bands are r²SCAN's, corrected by a fit to HSE06's own levels at 37 k-points. Near the edges the fit misses a point that is left out of it by about 3 meV, on average.", "The bands have a gap of 3.39 eV, against a gap of 2.86 eV in r²SCAN with spin–orbit coupling.", "Within 0.3 eV of their top, the valence bands have maxima at the zone-boundary point k = (0, 0, 0.5) (one valley), at the zone-boundary point k = (0, 0.5, 0.5) (one valley, in one spin–orbit branch, 0.20 eV lower) and at the zone-boundary point k = (0.5, 0, 0) (one valley, 0.23 eV lower). Here k is in the reciprocal axes of the conventional cell. Valleys with a barrier of under 15 meV between them count as one. Where the coupling parts the spins, a valley that is named for a point may lie beside it. Where two bands cross, the interpolation can make the crossing look like a valley.", "The sums count the calculated bands' states within 1.2 eV of the band edges, with BoltzTraP2's limit on the Fermi function's argument (fd._FD_XMAX) set to 60. For the second set, our script finds the mean squared velocity at each energy in bins of 0.005 meV, on up to eight randomly shifted k-meshes.", "BoltzTraP2 interpolated the bands from 1,206 k-points that symmetry leaves distinct, and misses further points near the edges by about 1 meV. The crystal's lattice planes lie up to 10.6 Å apart, so each k-point near a band edge was put on a line of 16 across the zone, at right angles to those planes. As a check, the sums were repeated with lines of half as many, and with a Fourier series that is smoother from one line to the next, each time with other random shifts. That changes the given tables of Seebeck coefficients and conductivities by 5% or less, with a coefficient's size taken as at least 86 μV/K and at most 500."]}, "run_times": {"this_property": ["r²SCAN+SOC single point with band energies, 7 runs (18 atoms, 36 k-points): from 21 s (bands at 14 k-points) to 71 s (bands at 67 k-points) on 16 vCPUs (AMD EPYC), summing to 5.3 min.", "Gaussian-process model of a hybrid's correction to the bands, 3 runs: 2 to 3 s each on 4 vCPUs (Intel Xeon), summing to 7 s.", "HSE06+SOC single point with band energies, 3 runs (18 atoms, 12 k-points, light settings): from 92 s (bands at 9 k-points) to 1.7 min (bands at 12 k-points) on 32 vCPUs (AMD EPYC), summing to 4.8 min.", "r²SCAN+SOC single point with band energies, 12 runs (18 atoms, 36 k-points): from 83 s to 4.6 min (both of those: bands at 81 k-points) on 16 vCPUs (Intel Xeon), summing to 35 min.", "BoltzTraP2, band interpolation and Boltzmann transport, 3 runs (18 atoms, 20 bands): from 26 s (662 irreducible k-points) to 38 s (1,206 irreducible k-points) on 4 vCPUs (AMD EPYC), summing to 90 s.", "BoltzTraP2, band interpolation and search for valleys (18 atoms, 20 bands, 247 irreducible k-points): 4 s on 4 vCPUs (AMD EPYC).", "Together these used 13 vCPU-hours."]}}